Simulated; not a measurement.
{"formula": "NaSr2TcH6", "space_group": "Fm-3m", "property": "effective masses", "method": {"name": "r²SCAN without spin–orbit coupling or phonons, as the bare bands' conductivity masses, averaged over each edge's carriers at 300 K", "program": "The DFT code and BoltzTraP2 26.3.1", "known_error": "We have no test on bands as narrow as its holes', whose masses depend strongly on the functional, and whose real carriers often hop as small polarons, while in our tests the electrons' masses of 12 semiconductors were 8% off HSE06's."}, "notes": ["The distance to the next band is the least at one k-point, among the states within 0.1 eV of the edge.", "The remaining notes are on the crystal's structure and ground state.", "The gap in r²SCAN is typically 20 to 30% too narrow, by our tests."], "caution": "Some of these results are doubtful; see the notes after them.", "values": {"electron_mass_mₑ": 0.95, "electron_density_of_states_mass_mₑ": 2.0, "effective_density_of_conduction_states_at_300_K_per_cm3": 6.8e+19, "conduction_bottom_at": "X", "distance_to_the_next_conduction_band_eV": 0.83, "hole_mass_mₑ": 11, "hole_density_of_states_mass_mₑ": 34, "effective_density_of_valence_states_at_300_K_per_cm3": 4.9e+21, "valence_top_at": "W", "distance_to_the_next_valence_band_eV": 0.0}, "structure": {"cell": {"a": 7.836}, "sites": [["Na", "4a", 0, 0, 0], ["Sr", "8c", 0.25, 0.25, 0.25], ["Tc", "4b", 0.5, 0.5, 0.5], ["H", "24e", 0.2718, 0, 0]], "relaxed_in": "r²SCAN", "starting_structure": "a calculated one from the Open Quantum Materials Database"}, "ground_state": {"method": "r²SCAN", "program": "dft", "energy_above_hull_meV_per_atom": 0, "magnetic_order": "none"}, "notes_on_the_results": {"notes": ["With spin–orbit coupling the valence top is at X, so the holes' masses may differ from these."]}, "run_times": {"this_property": ["r²SCAN single point with band energies, 3 runs (10 atoms, 4×4×4 k-mesh): from 5 s (bands at 22 k-points) to 8 s (bands at 197 k-points) on 4 vCPUs, summing to 20 s.", "r²SCAN single point with band energies, 2 runs (10 atoms, 4×4×4 k-mesh, bands at 320 k-points): 5 s each on 16 vCPUs (AMD EPYC).", "BoltzTraP2, band interpolation and Boltzmann transport (10 atoms, 4 bands, 316 irreducible k-points): 8 s on 4 vCPUs (AMD EPYC).", "Together these used 4.5 vCPU-minutes."]}}